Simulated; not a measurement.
{"title": "Diffusion of N through RhAl, as an interstitial", "series": ["Light impurities in RhAl, between the sites", "N in intermetallic compounds, between the sites"], "method": "Plane-wave PAW DFT in VASP 6.6.1, in a neutral periodic cell of the ideal crystal, of fixed size, with no spin–orbit coupling. The supercells have no spin, though PBEsol tested the guest's main structures for a moment. The learned potentials PET-OMat-S 1.0 and PET-MAD-S 1.6 proposed structures and shaped the optimiser's steps, and give none of the values. r²SCAN relaxed them with quicker settings: a coarse 2×2×2 k-mesh, a smearing of 0.2 eV, a cutoff of 400 eV, and softer PAW datasets, some with fewer semicore shells. Those also gave the guest's force constants, by central differences with the host held still. Its final energies are single points at 500 eV, with the recommended or harder datasets, on a 5×5×5 mesh in the coarse mesh's density (Harris's energy), extrapolated from a smearing of 0.1 eV to none. For those each structure was given any symmetry that it had within 0.1 Å, and stretched to those datasets' lattice, which was relaxed at 800 eV. r²SCAN+rVV10, PBEsol and RPBE gave single points at those structures on the coarse mesh, stretched to each one's own lattice (for r²SCAN+rVV10 only to first order, by the pressure), and take r²SCAN's correction for the mesh and its force constants. Each relaxed its own gases and elements.", "search": "Between them the potentials found 8 forms and tried 53 paths. r²SCAN's runs on those that could matter numbered 3 for single points, 2 for relaxations and 1 for searches for saddles. Each new saddle that converged was followed down to its ends. Twenty random cases were searched again, harder and from another seed but with the same potentials. They gave no path that was over 0.02 eV (1%) lower. The guest may push out a host atom that stays near, but the crystal has no other defect. In a real film, grain boundaries are often much faster than the lattice.", "definitions": "A migration barrier is the highest saddle of the lowest path found on which the guest can travel without end in those directions, over its lowest form. Directions are on the conventional cell's three axes. The diffusivity is a lone interstitial's, from harmonic transition-state theory for each hop found, summed over the crystal's network of them. It counts only the guest's own vibrations, and leaves out the host's, tunnelling, recrossing, expansion, melting and changes of phase. The theory fails where a barrier is under a few kT, and an error of 0.1 eV is 0.75 decades at 400 °C. The activation energy and D₀ are those of the tangent to ln D against 1/kT. The permeability is the interstitials' steady flux times a film's thickness, with 1 bar of each named gas on one side and no guest on the other. It assumes a dilute solution, surfaces in equilibrium with the gases, and that no compound of the guest forms, so under a reactive gas it's only a coefficient, to be scaled down to the guest's real activity. A relaxation volume is the defect's swelling of the crystal at a fixed shape: the rise in the cell's pressure times its volume, over the bulk modulus for an even scaling of the perfect crystal. A free crystal's can differ much where the crystal is anisotropic or its atoms shift under pressure, and a small one even in sign. The strain energy is roughly what the even swelling would release, and hasn't been taken off.", "known_errors": "The main method was set against measurements of B, C, N or O in compounds: 1 of its activation energies was off by 8% (0.17 eV too high). That had too few cases for a verdict. Any other quantity here is unchecked. In tests, a still finer mesh moved barriers by up to 0.04 eV (3%) in eight cases, harder datasets at 600 eV by up to 0.01 eV (1%) in six, and a self-consistent density by as much in five. The fine mesh's own correction can be 0.2 eV (about 10%), so the path that the coarse one chose may not be quite the lowest. The cell's size wasn't tested. Relaxation volumes come from the coarse mesh, and were up to 12% off for five interstitials, and probably about 20% for copper's vacancy, though one doubtful test gave 50%. A hop that seemed to lie well under the highest had only one single point, which can miss its top.", "host": {"name": "RhAl", "structure": "CsCl type", "space_group": "Pm-3m (221)", "r²SCAN lattice constants, Å": [2.979, 2.979, 2.979], "r²SCAN bulk modulus, under a uniform stretch with no relaxation, GPa": 214, "supercell": "108 sites, about 13 Å or more from their images", "formation energy, eV per atom": {"r²SCAN": -1.17, "r²SCAN+rVV10": -1.16, "PBEsol": -1.09, "RPBE": -1.07}, "r²SCAN mean Bader charges, e": {"Rh": -2.08, "Al": 2.08}}, "traps": "In r²SCAN, the Al vacancy binds this guest by 0.14 eV. That vacancy isn't a plain one: with the guest a host atom takes another element's site. In r²SCAN, the Rh vacancy binds this guest by 2.39 eV. With vacancies in equilibrium, r²SCAN has at most about 10^-3 of the guests as interstitials at 400 °C. So a measured diffusivity would be that much lower, unless the guest moves faster with vacancies, which wasn't calculated. Such traps lower the effective diffusivity, but not the steady permeation by interstitials.", "values": {"migration barrier in all three dimensions, eV": {"static": {"r²SCAN": 0.17, "r²SCAN+rVV10": 0.17, "PBEsol": 0.15, "RPBE": 0.12}, "with zero-point energies": {"r²SCAN": 0.16, "r²SCAN+rVV10": 0.16, "PBEsol": 0.14, "RPBE": 0.11}}, "agreement": "r²SCAN, r²SCAN+rVV10, PBEsol and RPBE put the lowest static barrier from 0.12 to 0.17 eV, a spread of 29% of r²SCAN's value.", "diffusivity": {"log₁₀ D, with D in m²/s": {"100 °C": {"r²SCAN": -9.1, "r²SCAN+rVV10": -9.1, "PBEsol": -8.8, "RPBE": -8.5}, "400 °C": {"r²SCAN": -8.1, "r²SCAN+rVV10": -8.1, "PBEsol": -7.9, "RPBE": -7.8}, "800 °C": {"r²SCAN": -7.7, "r²SCAN+rVV10": -7.7, "PBEsol": -7.5, "RPBE": -7.5}}, "activation energy at 400 °C, eV": {"r²SCAN": 0.16, "r²SCAN+rVV10": 0.16, "PBEsol": 0.14, "RPBE": 0.11}, "log₁₀ D₀ at 400 °C, with D₀ in m²/s": {"r²SCAN": -7.0, "r²SCAN+rVV10": -7.0, "PBEsol": -6.9, "RPBE": -7.0}}, "log₁₀ of the permeability, in atoms m⁻¹ s⁻¹": {"under N₂": {"100 °C": {"r²SCAN": -24.3, "r²SCAN+rVV10": -23.3, "PBEsol": -19.9, "RPBE": -25.1}, "400 °C": {"r²SCAN": -5.4, "r²SCAN+rVV10": -4.9, "PBEsol": -3.0, "RPBE": -5.9}, "800 °C": {"r²SCAN": 3.4, "r²SCAN+rVV10": 3.7, "PBEsol": 4.9, "RPBE": 3.1}}, "under NH₃ and H₂": {"100 °C": {"r²SCAN": -27.6, "r²SCAN+rVV10": -26.6, "PBEsol": -26.5, "RPBE": -26.1}, "400 °C": {"r²SCAN": -4.7, "r²SCAN+rVV10": -4.2, "PBEsol": -4.1, "RPBE": -3.9}, "800 °C": {"r²SCAN": 6.1, "r²SCAN+rVV10": 6.4, "PBEsol": 6.5, "RPBE": 6.6}}}}, "the lowest form, in r²SCAN": {"form": "The guest lies 1.49 Å from the nearest site, which is one of Rh.", "guest's nearest atoms' distances, Å": {"Rh": [1.98, 1.98], "Al": [1.99, 1.99, 1.99, 1.99]}, "guest's Bader charge, e": -2.09, "guest's Bader volume, Å³": 11.0, "quanta of the guest's vibrations, meV": [46, 46, 99], "relaxation volume, Å³": 10.4, "strain energy of the fixed cell, eV": 0.05, "atoms around the guest (x y z from it, Å)": "Rh 0.00 0.00 1.98; Rh 0.00 0.00 -1.98; Al -1.41 -1.41 0.00; Al 1.41 1.41 0.00; Al -1.41 1.41 0.00; Al 1.41 -1.41 0.00; Rh -2.96 0.00 -1.52; Rh 0.00 -2.96 -1.52; Rh -2.96 0.00 1.52; Rh 0.00 -2.96 1.52; Rh 0.00 2.96 -1.52; Rh 2.96 0.00 -1.52; Rh 0.00 2.96 1.52; Rh 2.96 0.00 1.52"}, "the highest saddle for travel in all three dimensions, in r²SCAN": {"on a hop in which": "the guest moves 1.4 Å", "form": "The guest lies 1.59 Å from the nearest site, which is one of Rh.", "guest's nearest atoms' distances, Å": {"Al": [1.84, 1.84], "Rh": [1.98, 1.98]}, "guest's Bader charge, e": -1.82, "guest's Bader volume, Å³": 10.7, "quanta of the guest's vibrations across the path, meV": [75, 91], "relaxation volume, Å³": 11.1, "strain energy of the fixed cell, eV": 0.06, "atoms around the guest (x y z from it, Å)": "Al -1.57 -0.96 0.00; Al 1.57 -0.96 0.00; Rh 0.00 0.61 1.88; Rh 0.00 0.61 -1.88; Al 1.43 1.97 0.00; Al -1.43 1.97 0.00; Rh 0.00 -2.44 -1.57; Rh 0.00 -2.44 1.57; Rh -2.97 0.56 -1.52; Rh -2.97 0.56 1.52; Rh 2.97 0.56 -1.52; Rh 2.97 0.56 1.52"}, "path": {"about": "These hops can be repeated without end, with any steps between forms that differ by under 0.35 Å, which are taken to have no barrier and aren't listed. Energies here are r²SCAN's with the quicker settings, which can be 0.1 eV or more off, over form A, which is the lowest. A form with no energy wasn't fully relaxed in DFT, and its shape may be a learned potential's.", "forms": {"A": {"energy, eV": 0.0, "form": "The guest lies 1.49 Å from the nearest site, which is one of Rh.", "guest's nearest atoms' distances, Å": {"Rh": [1.98, 1.98], "Al": [1.99, 1.99, 1.99, 1.99]}}, "B": {"energy, eV": 0.04, "form": "The guest lies 1.49 Å from the nearest site, which is one of Al.", "guest's nearest atoms' distances, Å": {"Al": [1.78, 1.78], "Rh": [2.16, 2.16, 2.25, 2.25]}}}, "hops": [{"from": "A", "to": "B", "in which": "the guest moves 1.4 Å", "top, eV": 0.16}, {"from": "B", "to": "A", "in which": "the guest moves 1.4 Å", "top, eV": 0.16}]}, "run_times": ["a perfect crystal, relaxed in r²SCAN in VASP, 4 runs (1 to 2 atoms): 44 to 87 s each on 32 vCPUs (AMD EPYC, Intel Xeon).", "a perfect crystal, relaxed in PBEsol in VASP, 3 runs (1 to 2 atoms): 27 to 45 s each on 32 vCPUs (AMD EPYC).", "a perfect crystal, relaxed in RPBE in VASP, 3 runs (1 to 2 atoms): 27 to 59 s each on 32 vCPUs (AMD EPYC).", "a perfect crystal, relaxed in r²SCAN+rVV10 in VASP, 3 runs (1 to 2 atoms): 52 to 92 s each on 32 vCPUs (AMD EPYC).", "a reference gas, relaxed in r²SCAN in VASP, with its vibrations, 3 runs (2 to 4 atoms): 197 to 542 s each on 16 vCPUs (AMD EPYC).", "a reference gas, relaxed in PBEsol in VASP, with its vibrations, 3 runs (2 to 4 atoms): 131 to 211 s each on 16 vCPUs (AMD EPYC).", "a reference gas, relaxed in RPBE in VASP, with its vibrations, 3 runs (2 to 4 atoms): 90 to 210 s each on 16 vCPUs (AMD EPYC).", "a reference gas, relaxed in r²SCAN+rVV10 in VASP, with its vibrations, 3 runs (2 to 4 atoms): 550 to 1,448 s each on 16 vCPUs (AMD EPYC).", "single points in r²SCAN and r²SCAN+rVV10 in VASP, with Bader charges by critic2, and r²SCAN's levels on the fine mesh, 4 runs (108 to 109 atoms): 2,044 to 5,349 s each on 32 vCPUs (AMD EPYC, Intel Xeon).", "a PBEsol single point in VASP, on the coarse mesh, 4 runs (108 to 109 atoms): 818 to 1,195 s each on 16 vCPUs (AMD EPYC, Intel Xeon).", "a RPBE single point in VASP, on the coarse mesh, 4 runs (108 to 109 atoms): 648 to 1,059 s each on 16 vCPUs (AMD EPYC, Intel Xeon).", "a search for forms and paths with the learned potential PET-OMat-S 1.0, which only proposes structures (109 atoms): 514 s on 8 vCPUs (AMD EPYC).", "a search for forms and paths with the learned potential PET-MAD-S 1.6, which only proposes structures (109 atoms): 500 s on 8 vCPUs (Intel Xeon).", "the choice of the next runs, with any further paths from the learned potential PET-OMat-S 1.0, 3 runs: 2 to 3 s each on 4 vCPUs (AMD EPYC).", "a r²SCAN single point in VASP, to screen a proposed structure, 3 runs (109 atoms): 426 to 539 s each on 16 vCPUs (AMD EPYC).", "a r²SCAN relaxation in VASP, with the guest's force constants, 2 runs (109 atoms): 1,810 to 4,355 s each on 32 vCPUs (AMD EPYC).", "a r²SCAN search for a saddle in VASP, with the guest's force constants and a descent to its ends (109 atoms): 3,356 s on 32 vCPUs (Intel Xeon).", "PBEsol single points in VASP, with and without spin, 2 runs (109 atoms): 1,064 to 1,568 s each on 16 vCPUs (AMD EPYC, Intel Xeon)."]}